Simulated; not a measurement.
{"material": "amorphous SiO₂/largely crystalline HfO₂ with an oxide layer of 50% La and 50% Sm", "family": "dipole layers between amorphous silica and largely crystalline hafnia", "design": {"dopant": "La", "codopant": "Sm", "share": 50}, "added_cations_1e14_per_cm2": {"La": 3.63, "Sm": 3.63}, "method": "Learned potentials made this structure. NEP89 quenched the two films, and PET-MAD relaxed them, and then, with every mass set to 25 u, melted the middle of the stack at 5000 K, held it at 3200 K for 4.5 ps, cooled it to 1400 K in 9 ps and then to 100 K, and relaxed it. r²SCAN in our DFT code at 500 eV (PAW, Γ point, dipole correction) then relaxed it for up to 12 steps, towards 0.12 eV/Å. Atoms tagged 0 stayed where the potentials put them, and those tagged 2 moved as one body. The undoped stacks' and crystalline oxides' values were calculated beforehand in our DFT code, with the same PAW files. A threshold shift is the vacuum step of a blank, which is the same stack with a layer of HfO₂, less this stack's. The learned potential is poor for open 4f shells, so it melted Y in place of Sm, and only the DFT relaxation tells the two apart. There Sm is trivalent, with its 4f electrons held in the core, so their levels are left out of the gap.", "check_against_measurements": "This method missed its check: for six elements, differences between mean shifts were 0.32 V off, where 0.25 was allowed and predicting no change gives 0.44. That supports a large change's direction, and not its size. The other quantities are unchecked. No measured shift was compared for Sm.", "limits": "There is no silicon channel, gate metal or fixed charge, and the layer was put at the interface by hand. The potentials have no explicit long-range electrostatics. PET-MAD's energies favour large dipoles more than r²SCAN's do, so it probably exaggerates differences between layers. The slab's free faces can set its gap. The melt's height is fixed by an assumed volume for each oxide, which the added thickness mostly repeats.", "note": "This is one small glass. Its step scatters from glass to glass by 0.6 to 1.2 V, depending on the layer, so only the mean of many is a prediction. A state's shares are as our DFT code divides it among the atoms, and another division would give other shares.", "caution": "Some of these results are doubtful; see the notes after them.", "zero_of_the_shifts": "The blank only adds HfO₂ to HfO₂, which should shift nothing, yet its vacuum step lies 0.26 ± 0.05 V from that of the stack with no layer, for an unknown cause. So the zero of these shifts is unsure by about that much, and those from the blank were mostly more negative than the measured ones.", "threshold_shift_of_all_cells_V": {"mean": -0.546, "standard_error": 0.072, "cells": 128, "mean_from_the_stack_with_no_layer": -0.282}, "r2SCAN": {"vacuum_step_hafnia_less_silica_eV": -0.521, "slab_gap_eV": 4.05, "highest_filled_state_shares": {"Si": 0.0, "O": 0.96, "Hf": 0.03, "Sm": 0.01, "La": 0.01}, "lowest_empty_state_shares": {"Si": 0.0, "O": 0.42, "Hf": 0.53, "Sm": 0.01, "La": 0.04}, "threshold_shift_V": -0.72, "largest_force_left_eV_per_angstrom": 0.242, "dopants": {"La": {"effective_coordination_number": 5.49, "oxygen_bond_angstrom": 2.436, "share_of_its_oxygens_on_Si": 0.37, "share_of_its_oxygens_on_Hf": 0.58}, "Sm": {"effective_coordination_number": 5.32, "oxygen_bond_angstrom": 2.328, "share_of_its_oxygens_on_Si": 0.43, "share_of_its_oxygens_on_Hf": 0.57}}, "Si_O_Si_bridges": 42, "oxygens_on_one_Si": 12, "O_O_bonds": 0}, "structure_from_the_learned_potentials": {"cell_angstrom": [10.5, 10.5, 29.0], "elements": "Si Si O O O O Si Si O Si Si Si O O Si O O O O O Si Si Si O Si Si O O Si Si O Si O O O O O Si Si O O O O O O O O O O O Si O Si O O O Si O O O Si O O O O O O O O Si Si O O O O O Hf Hf Hf O O O Hf O O O O O Hf O Hf O Hf O O O O Hf O O Hf O Hf Hf Hf O O Hf Hf O Hf O O O O O Hf O O O O O Hf Hf Hf O Hf O Hf O O O O O O Hf O O O O O Hf O Hf Sm O O Sm La O Sm O La O O La Sm O O La O O O O", "tags": "11101110100010000010101010011111000100001110011001001010010111100110010111211111121212222121212112221222111211222212111221212112221111222222112111111111111111111111", "positions_angstrom": [[3.81, 8.164, 12.409], [8.263, 0.897, 9.095], [2.039, 5.801, 9.526], [2.651, 1.291, 7.123], [6.82, 10.498, 11.905], [10.298, 8.592, 10.958], [6.8, 8.828, 11.736], [8.625, 1.405, 6.014], [10.26, 6.647, 12.778], [2.862, 2.906, 7.054], [1.826, 6.92, 8.406], [10.411, 3.842, 5.964], [3.017, 6.791, 12.595], [6.499, 3.457, 7.287], [7.624, 4.631, 7.331], [4.256, 3.054, 6.132], [7.015, 5.874, 6.507], [8.949, 10.359, 5.591], [8.182, 8.299, 12.525], [7.37, 8.236, 5.465], [0.089, 10.19, 10.931], [3.783, 0.12, 7.16], [2.781, 4.375, 9.895], [3.461, 9.398, 6.129], [9.415, 7.484, 11.699], [7.291, 8.768, 8.672], [8.755, 1.414, 7.657], [1.858, 3.811, 11.062], [3.228, 2.095, 17.954], [8.028, 5.063, 10.487], [4.662, 1.306, 17.891], [5.255, 4.124, 11.662], [2.096, 7.242, 5.26], [6.136, 8.044, 7.781], [7.091, 1.838, 5.527], [5.582, 2.494, 11.644], [9.135, 4.276, 6.876], [0.604, 6.722, 5.748], [6.324, 7.329, 6.318], [3.176, 3.6, 8.512], [3.429, 9.26, 13.562], [3.578, 8.781, 10.905], [7.606, 1.952, 10.137], [7.843, 4.937, 8.895], [9.776, 2.42, 5.382], [8.777, 6.489, 10.627], [1.633, 8.393, 9.048], [1.421, 3.504, 6.547], [3.222, 7.095, 7.583], [6.992, 10.404, 15.984], [3.409, 7.758, 6.105], [8.639, 8.682, 7.712], [8.827, 3.642, 12.897], [4.869, 7.239, 5.596], [7.058, 8.304, 10.218], [10.0, 7.893, 5.482], [8.78, 8.806, 6.064], [1.668, 10.464, 10.512], [7.026, 10.352, 8.919], [7.952, 4.726, 13.728], [6.946, 1.632, 11.585], [6.615, 4.948, 11.283], [9.014, 4.055, 11.314], [5.224, 0.85, 6.936], [3.758, 9.966, 8.622], [10.46, 0.24, 12.442], [5.41, 3.2, 15.494], [0.204, 5.249, 5.127], [0.657, 6.54, 7.365], [2.694, 9.413, 9.734], [5.748, 2.313, 6.415], [9.567, 0.31, 9.853], [3.506, 3.387, 18.928], [10.15, 2.705, 18.49], [8.094, 2.488, 23.868], [0.75, 0.114, 15.284], [0.493, 4.271, 19.492], [2.586, 7.895, 19.37], [10.024, 7.457, 19.806], [0.696, 7.778, 18.26], [1.265, 6.22, 20.215], [2.844, 5.992, 23.861], [7.665, 5.71, 18.24], [0.035, 2.491, 23.81], [2.795, 2.259, 13.691], [8.095, 5.986, 23.863], [2.837, 9.492, 23.865], [10.489, 7.743, 21.854], [9.24, 7.74, 23.44], [3.978, 6.453, 19.573], [6.653, 9.488, 22.34], [1.122, 9.399, 20.207], [9.241, 0.737, 23.442], [1.222, 4.928, 17.688], [7.766, 4.234, 22.051], [8.334, 7.84, 18.73], [3.006, 7.93, 17.32], [3.987, 0.739, 23.441], [5.239, 0.738, 21.856], [7.768, 0.735, 22.054], [3.517, 3.552, 14.904], [5.24, 7.737, 21.854], [3.987, 7.741, 23.438], [3.99, 4.24, 23.442], [5.54, 0.457, 19.616], [6.665, 9.418, 20.324], [1.766, 4.787, 14.9], [1.404, 5.993, 22.334], [5.614, 7.748, 19.544], [6.787, 7.207, 15.031], [6.654, 5.987, 22.339], [7.767, 7.739, 22.052], [5.239, 4.238, 21.857], [10.491, 0.739, 21.855], [4.035, 9.215, 19.755], [0.036, 5.992, 23.808], [2.186, 6.194, 16.435], [4.702, 4.459, 13.155], [8.633, 2.084, 15.758], [2.517, 7.743, 22.046], [2.518, 0.742, 22.049], [6.532, 5.914, 20.177], [6.652, 2.485, 22.341], [7.874, 9.673, 17.708], [1.401, 9.492, 22.335], [5.922, 2.448, 20.244], [5.148, 4.235, 19.723], [0.031, 9.492, 23.81], [1.404, 2.491, 22.337], [2.842, 2.492, 23.866], [5.876, 9.233, 18.034], [4.03, 5.737, 15.706], [7.31, 0.862, 18.605], [9.353, 5.545, 19.511], [5.278, 9.488, 23.808], [9.24, 4.236, 23.438], [5.284, 2.488, 23.814], [5.286, 5.992, 23.814], [8.089, 9.488, 23.873], [2.518, 4.241, 22.051], [6.493, 4.053, 18.202], [0.491, 0.886, 19.513], [10.49, 4.237, 21.852], [0.515, 9.162, 16.656], [1.466, 5.179, 12.682], [7.958, 2.174, 12.782], [8.684, 5.213, 16.598], [1.96, 0.376, 13.454], [8.761, 0.328, 14.423], [4.263, 4.611, 10.51], [6.713, 2.144, 16.885], [6.075, 6.783, 17.714], [5.121, 8.356, 16.021], [9.923, 10.274, 18.145], [1.294, 2.586, 20.32], [0.038, 3.283, 16.155], [6.073, 5.193, 14.76], [10.258, 3.493, 13.599], [9.149, 8.916, 16.074], [9.056, 6.757, 14.894], [0.863, 7.451, 15.579], [5.506, 8.149, 12.416], [2.109, 0.966, 18.393], [2.689, 2.659, 16.525]]}, "structure_after_r2SCAN": {"cell_angstrom": [10.5, 10.5, 29.0], "elements": "Si Si O O O O Si Si O Si Si Si O O Si O O O O O Si Si Si O Si Si O O Si Si O Si O O O O O Si Si O O O O O O O O O O O Si O Si O O O Si O O O Si O O O O O O O O Si Si O O O O O Hf Hf Hf O O O Hf O O O O O Hf O Hf O Hf O O O O Hf O O Hf O Hf Hf Hf O O Hf Hf O Hf O O O O O Hf O O O O O Hf Hf Hf O Hf O Hf O O O O O O Hf O O O O O Hf O Hf Sm O O Sm La O Sm O La O O La Sm O O La O O O O", "tags": "11101110100010000010101010011111000100001110011001001010010111100110010111211111121212222121212112221222111211222212111221212112221111222222112111111111111111111111", "positions_angstrom": [[3.928, 8.246, 12.464], [8.227, 0.931, 9.091], [2.08, 5.799, 9.524], [2.651, 1.291, 7.123], [6.907, 10.547, 11.895], [10.343, 8.653, 10.84], [6.901, 8.883, 11.716], [8.625, 1.405, 6.014], [10.391, 6.669, 12.616], [2.862, 2.906, 7.054], [1.826, 6.92, 8.406], [10.411, 3.842, 5.964], [3.156, 6.877, 12.602], [6.499, 3.457, 7.287], [7.624, 4.631, 7.331], [4.256, 3.054, 6.132], [7.015, 5.874, 6.507], [8.949, 10.359, 5.591], [8.312, 8.366, 12.453], [7.37, 8.236, 5.465], [0.122, 10.249, 10.824], [3.783, 0.12, 7.16], [2.707, 4.306, 9.89], [3.461, 9.398, 6.129], [9.506, 7.517, 11.591], [7.291, 8.768, 8.672], [8.755, 1.414, 7.657], [1.615, 3.666, 10.839], [3.553, 1.811, 17.7], [7.998, 5.127, 10.477], [4.956, 0.964, 17.658], [5.297, 4.217, 11.793], [2.096, 7.242, 5.26], [6.136, 8.044, 7.781], [7.091, 1.838, 5.527], [5.689, 2.587, 11.77], [9.135, 4.276, 6.876], [0.604, 6.722, 5.748], [6.324, 7.329, 6.318], [3.176, 3.6, 8.512], [3.693, 9.32, 13.693], [3.524, 9.039, 11.058], [7.559, 1.993, 10.109], [7.843, 4.937, 8.895], [9.776, 2.42, 5.382], [8.795, 6.538, 10.55], [1.686, 8.371, 9.088], [1.421, 3.504, 6.547], [3.222, 7.095, 7.583], [7.261, 10.24, 15.777], [3.409, 7.758, 6.105], [8.639, 8.682, 7.712], [8.862, 3.687, 12.883], [4.869, 7.239, 5.596], [7.084, 8.317, 10.208], [10.0, 7.893, 5.482], [8.78, 8.806, 6.064], [1.651, 10.584, 10.315], [7.026, 10.352, 8.919], [7.96, 4.726, 13.706], [7.022, 1.695, 11.613], [6.537, 5.084, 11.176], [8.946, 4.098, 11.29], [5.224, 0.85, 6.936], [3.758, 9.966, 8.622], [10.597, 0.287, 12.335], [5.593, 2.959, 15.373], [0.204, 5.249, 5.127], [0.657, 6.54, 7.365], [2.702, 9.452, 9.738], [5.748, 2.313, 6.415], [9.532, 0.367, 9.839], [3.887, 3.097, 18.671], [10.444, 2.457, 18.374], [8.496, 2.257, 23.636], [1.032, 0.101, 15.083], [0.831, 4.045, 19.339], [2.961, 7.81, 19.093], [10.464, 7.274, 19.582], [1.083, 7.473, 17.957], [1.65, 6.004, 19.987], [3.247, 5.762, 23.63], [8.074, 5.528, 18.157], [0.438, 2.26, 23.579], [2.789, 2.575, 13.478], [8.498, 5.756, 23.631], [3.24, 9.261, 23.633], [10.892, 7.513, 21.622], [9.643, 7.509, 23.209], [4.294, 6.329, 19.224], [7.056, 9.257, 22.108], [1.473, 9.122, 19.966], [9.644, 0.506, 23.211], [1.449, 4.688, 17.532], [8.169, 4.004, 21.819], [8.735, 7.605, 18.521], [3.247, 8.037, 17.023], [4.39, 0.508, 23.209], [5.642, 0.507, 21.624], [8.171, 0.505, 21.823], [3.798, 3.605, 14.82], [5.643, 7.506, 21.622], [4.39, 7.51, 23.206], [4.393, 4.009, 23.21], [5.914, 0.204, 19.392], [7.044, 9.17, 20.097], [1.911, 4.753, 14.89], [1.807, 5.762, 22.103], [5.969, 7.522, 19.293], [6.996, 7.298, 14.926], [7.056, 5.756, 22.108], [8.17, 7.508, 21.821], [5.642, 4.008, 21.626], [10.894, 0.508, 21.623], [4.425, 9.059, 19.545], [0.439, 5.761, 23.576], [2.322, 6.117, 16.378], [4.91, 4.598, 13.309], [9.004, 1.918, 15.549], [2.92, 7.513, 21.814], [2.922, 0.512, 21.817], [6.859, 5.684, 19.968], [7.056, 2.254, 22.109], [8.246, 9.417, 17.482], [1.804, 9.262, 22.104], [6.314, 2.23, 19.971], [5.498, 3.968, 19.488], [0.434, 9.262, 23.578], [1.807, 2.261, 22.106], [3.245, 2.261, 23.634], [6.251, 9.004, 17.819], [4.161, 5.475, 15.863], [7.701, 0.587, 18.416], [9.726, 5.353, 19.394], [5.681, 9.257, 23.576], [9.644, 4.006, 23.206], [5.687, 2.257, 23.582], [5.689, 5.761, 23.582], [8.492, 9.258, 23.641], [2.921, 4.011, 21.819], [6.796, 3.922, 17.933], [0.796, 0.72, 19.303], [10.893, 4.007, 21.62], [0.937, 9.078, 16.421], [1.636, 5.056, 12.617], [8.12, 2.157, 12.751], [8.858, 5.108, 16.397], [2.228, 0.524, 13.192], [9.048, 0.166, 14.23], [4.057, 4.502, 10.79], [7.069, 1.946, 16.693], [6.488, 6.536, 17.493], [5.367, 8.625, 15.691], [10.288, 10.0, 17.975], [1.715, 2.356, 20.093], [0.465, 3.008, 15.946], [6.408, 5.174, 15.405], [10.335, 3.615, 13.518], [9.51, 8.844, 15.85], [9.265, 6.693, 14.728], [1.121, 7.38, 15.342], [5.605, 8.227, 12.384], [2.388, 0.712, 18.13], [2.989, 2.388, 16.289]]}, "notes_on_the_results": {"known_limit": "Where our DFT code holds a lanthanide's 4f shell in the core, it uses pslibrary's PAW files with an added f projector. That projector was set by agreement with VASP, so a repeat in VASP isn't wholly independent. "}, "run_times": ["melt and quench of 2 cells with the learned potential PET-MAD, 64 runs (164 atoms): 2,513 to 6,662 s each on 4 vCPUs (AMD EPYC, Intel Xeon).", "r²SCAN relaxation in our DFT code, 128 runs (164 atoms): 166 to 1,082 s each on 16 vCPUs (AMD EPYC, Intel Xeon).", "HSE06 single point in our DFT code, 4 runs (164 atoms): 564 to 1,004 s each on 16 vCPUs (AMD EPYC, Intel Xeon)."]}